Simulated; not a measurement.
{"material": "Ag(111) on NbB(010) (CrB structure)", "family": "metal films on borides", "design": {"metal": "Ag(111)", "substrate": "NbB(010)"}, "interface": "Ag(111) on NbB(010) (CrB structure)", "metal_structure": "fcc", "model": "A clean film on a clean face, at 0 K. It is strained to a common cell with at least six of its atoms to a layer, and never to a smaller one or a multiple of that, even where the two lattices match, so it usually meets the face at many different sites. The work of adhesion is the work to part them, or twice the metal's surface energy if that is less. The contact angle follows from it by the Young–Dupré equation.", "method": "r²SCAN+rVV10 with PAW at 450 eV, in the DFT code. The learned potential PET-MAD searched for the face's reconstruction and the film's placing, and DFT relaxed the lowest that it found, with the ceramic's lower half held and the film's outer layers rigid. There is no dipole correction. Each material's crystal and surface energy, and an insulator's band edges, were calculated once beforehand, and aren't among this design's timed runs.", "check_against_measurements": {"summary": "The work of adhesion was compared with published wetting, mostly read at second hand (Samsonov 1973, Passerone 2006 and 2007, and others). Nearly all is of liquid drops, whose works were divided by 0.78, the median ratio of the liquids' measured tensions to the calculated surface energies. On 18 pairs, changes were 1.21 J/m² off, against 1.36 for predicting none. All 18 were calculated to wet fully, though 13 were measured at over 90°, perhaps on oxidised faces. Each value is then twice the metal's surface energy, whatever the substrate. With one disputed pair, Cu on TiB₂, the method is no better than predicting no change. The height is unchecked. Those pairs are all on TiB₂, ZrB₂ and HfB₂, so the other borides are unchecked, as are films of Sb, Bi and compounds.", "properties": {"work of adhesion": {"bar": "missed, with an error in a change of 1.21 J/m² where at most 0.45 was allowed, and 55% of signs right where 80% were needed", "least_change_taken_as_resolved": "1.3 J/m²"}}}, "work_of_adhesion_J_per_m2": 2.48, "work_to_part_J_per_m2": 2.75, "work_to_part_before_sides_relax_J_per_m2": 2.89, "work_to_part_by_PET_MAD_J_per_m2": 2.36, "given_back_as_sides_relax_J_per_m2": {"film": 0.1, "ceramic": 0.04}, "contact_angle_degrees": 0, "metal_surface_energy_J_per_m2": 1.24, "ceramic_surface_energy_mean_of_both_faces_J_per_m2": 3.72, "first_layer_above_highest_ceramic_atom_angstrom": 2.44, "first_layer_to_nearest_ceramic_atom": {"Ag–Nb": {"least_angstrom": 2.76, "mean_angstrom": 2.84, "film_atoms": 12, "film_atoms_near_the_least": 12, "near_means_within_angstrom": 0.35}, "Ag–B": {"least_angstrom": 2.9, "mean_angstrom": 3.52, "film_atoms": 12, "film_atoms_near_the_least": 2, "near_means_within_angstrom": 0.35}}, "in_the_top_angstrom_of_a_cell_of_the_bare_face": "1 Nb and 1 B", "area_angstrom2": 83.3, "film_principal_strains": [0.0101, -0.0442], "angle_as_laid_between_film_shortest_in_plane_bond_and_face_shortest_repeat_degrees": 22.6, "k_mesh": [4, 2, 1], "crystals": ["NbB is indexed in Cmcm, with a = 3.293 Å, b = 8.729 Å, c = 3.163 Å, as DFT relaxed it. It started from the Crystallography Open Database's entry 1511254, which PET-MAD relaxed first."], "structure_relaxed_by_PET_MAD": {"cell_angstrom": [[-6.586, 3.163, 0.0], [-6.586, -9.489, 0.0], [0.0, 0.0, 27.618]], "elements": ["Nb", "Nb", "Nb", "Nb", "Nb", "Nb", "Nb", "Nb", "B", "B", "B", "B", "B", "B", "B", "B", "B", "B", "B", "B", "B", "B", "B", "B", "Nb", "Nb", "Nb", "Nb", "Nb", "Nb", "Nb", "Nb", "Nb", "Nb", "Nb", "Nb", "Nb", "Nb", "Nb", "Nb", "B", "B", "B", "B", "B", "B", "B", "B", "B", "B", "B", "B", "B", "B", "B", "B", "Nb", "Nb", "Nb", "Nb", "Nb", "Nb", "Nb", "Nb", "Ag", "Ag", "Ag", "Ag", "Ag", "Ag", "Ag", "Ag", "Ag", "Ag", "Ag", "Ag", "Ag", "Ag", "Ag", "Ag", "Ag", "Ag", "Ag", "Ag", "Ag", "Ag", "Ag", "Ag", "Ag", "Ag", "Ag", "Ag", "Ag", "Ag", "Ag", "Ag", "Ag", "Ag", "Ag", "Ag", "Ag", "Ag", "Ag", "Ag", "Ag", "Ag", "Ag", "Ag", "Ag", "Ag", "Ag", "Ag"], "positions_angstrom": [[-6.586, -3.955, 5.5], [-9.879, -3.955, 5.5], [-3.293, -0.792, 5.5], [-6.586, -0.792, 5.5], [-3.293, -3.955, 5.5], [-6.586, -7.118, 5.5], [-9.879, -7.118, 5.5], [-6.586, 2.371, 5.5], [-8.233, -5.536, 6.255], [-11.526, -5.536, 6.255], [-4.94, -2.373, 6.255], [-8.233, -2.373, 6.255], [-4.94, -5.536, 6.255], [-1.647, 0.79, 6.255], [-4.94, 0.79, 6.255], [-8.233, 0.79, 6.255], [-8.232, -3.954, 7.205], [-11.526, -3.954, 7.205], [-4.939, -0.791, 7.205], [-8.232, -0.791, 7.205], [-4.939, -3.954, 7.205], [-8.232, -7.117, 7.205], [-4.939, 2.372, 7.205], [-1.646, -0.791, 7.205], [-6.586, -5.535, 7.985], [-9.879, -5.535, 7.985], [-3.293, -2.372, 7.985], [-6.586, -2.372, 7.985], [-9.879, -2.372, 7.985], [-6.586, -8.698, 7.985], [-3.293, 0.791, 7.985], [-6.586, 0.791, 7.985], [-8.231, -3.95, 9.833], [-4.939, -7.116, 9.838], [-4.937, -0.79, 9.841], [-8.221, -0.792, 9.831], [-4.932, -3.951, 9.825], [-8.234, -7.118, 9.829], [-4.948, 2.372, 9.824], [-1.656, -0.787, 9.834], [-6.586, -5.535, 10.602], [-9.88, -5.533, 10.602], [-3.281, -2.372, 10.621], [-6.568, -2.373, 10.624], [-9.869, -2.374, 10.613], [-6.598, -8.694, 10.615], [-3.308, 0.794, 10.623], [-6.591, 0.792, 10.62], [-6.572, -3.958, 11.554], [-9.875, -3.954, 11.57], [-3.296, -0.785, 11.574], [-6.575, -0.801, 11.571], [-3.272, -3.968, 11.552], [-6.592, -7.119, 11.566], [-9.894, -7.112, 11.547], [-6.604, 2.385, 11.556], [-8.232, -5.543, 12.366], [-11.525, -5.547, 12.363], [-4.9, -2.422, 12.399], [-8.212, -2.396, 12.386], [-4.941, -5.522, 12.361], [-1.666, 0.828, 12.393], [-4.967, 0.836, 12.395], [-8.225, 0.78, 12.396], [-11.701, -6.505, 14.977], [-15.579, -3.6, 14.834], [-12.847, -3.86, 14.557], [-13.338, -8.816, 14.934], [-17.152, -5.954, 14.988], [-14.416, -6.252, 15.031], [-15.044, -11.086, 15.027], [-18.907, -8.215, 15.012], [-16.142, -8.515, 14.95], [-16.62, -13.516, 14.506], [-20.454, -10.589, 14.763], [-17.744, -10.838, 14.945], [-12.982, -5.397, 17.337], [-10.238, -5.666, 17.29], [-14.089, -2.785, 17.211], [-14.65, -7.806, 17.388], [-11.899, -8.058, 17.375], [-15.731, -5.139, 17.359], [-16.322, -10.178, 17.402], [-13.566, -10.432, 17.407], [-17.399, -7.537, 17.39], [-17.948, -12.566, 17.203], [-15.216, -12.829, 17.271], [-19.066, -9.922, 17.35], [-14.297, -4.403, 19.765], [-11.553, -4.666, 19.765], [-8.808, -4.93, 19.765], [-15.943, -6.775, 19.765], [-13.199, -7.038, 19.765], [-10.455, -7.302, 19.765], [-17.59, -9.147, 19.765], [-14.846, -9.411, 19.765], [-12.102, -9.674, 19.765], [-19.236, -11.519, 19.765], [-16.492, -11.783, 19.765], [-13.748, -12.046, 19.765], [-11.736, -6.336, 22.118], [-15.578, -3.436, 22.118], [-12.833, -3.7, 22.118], [-13.382, -8.708, 22.118], [-17.224, -5.808, 22.118], [-14.48, -6.072, 22.118], [-15.029, -11.08, 22.118], [-18.871, -8.18, 22.118], [-16.126, -8.444, 22.118], [-16.675, -13.452, 22.118], [-20.517, -10.553, 22.118], [-17.773, -10.816, 22.118]]}, "structure_relaxed_by_DFT": {"cell_angstrom": [[-6.586, 3.163, 0.0], [-6.586, -9.489, 0.0], [0.0, 0.0, 27.618]], "elements": ["Nb", "Nb", "Nb", "Nb", "Nb", "Nb", "Nb", "Nb", "B", "B", "B", "B", "B", "B", "B", "B", "B", "B", "B", "B", "B", "B", "B", "B", "Nb", "Nb", "Nb", "Nb", "Nb", "Nb", "Nb", "Nb", "Nb", "Nb", "Nb", "Nb", "Nb", "Nb", "Nb", "Nb", "B", "B", "B", "B", "B", "B", "B", "B", "B", "B", "B", "B", "B", "B", "B", "B", "Nb", "Nb", "Nb", "Nb", "Nb", "Nb", "Nb", "Nb", "Ag", "Ag", "Ag", "Ag", "Ag", "Ag", "Ag", "Ag", "Ag", "Ag", "Ag", "Ag", "Ag", "Ag", "Ag", "Ag", "Ag", "Ag", "Ag", "Ag", "Ag", "Ag", "Ag", "Ag", "Ag", "Ag", "Ag", "Ag", "Ag", "Ag", "Ag", "Ag", "Ag", "Ag", "Ag", "Ag", "Ag", "Ag", "Ag", "Ag", "Ag", "Ag", "Ag", "Ag", "Ag", "Ag", "Ag", "Ag"], "positions_angstrom": [[-6.586, -3.955, 5.5], [-9.879, -3.955, 5.5], [-3.293, -0.792, 5.5], [-6.586, -0.792, 5.5], [-3.293, -3.955, 5.5], [-6.586, -7.118, 5.5], [-9.879, -7.118, 5.5], [-6.586, 2.371, 5.5], [-8.233, -5.536, 6.255], [-11.526, -5.536, 6.255], [-4.94, -2.373, 6.255], [-8.233, -2.373, 6.255], [-4.94, -5.536, 6.255], [-1.647, 0.79, 6.255], [-4.94, 0.79, 6.255], [-8.233, 0.79, 6.255], [-8.232, -3.954, 7.205], [-11.526, -3.954, 7.205], [-4.939, -0.791, 7.205], [-8.232, -0.791, 7.205], [-4.939, -3.954, 7.205], [-8.232, -7.117, 7.205], [-4.939, 2.372, 7.205], [-1.646, -0.791, 7.205], [-6.586, -5.535, 7.985], [-9.879, -5.535, 7.985], [-3.293, -2.372, 7.985], [-6.586, -2.372, 7.985], [-9.879, -2.372, 7.985], [-6.586, -8.698, 7.985], [-3.293, 0.791, 7.985], [-6.586, 0.791, 7.985], [-8.231, -3.954, 9.872], [-4.94, -7.119, 9.876], [-4.937, -0.794, 9.888], [-8.223, -0.798, 9.871], [-4.932, -3.956, 9.862], [-8.238, -7.12, 9.865], [-4.949, 2.372, 9.859], [-1.656, -0.787, 9.876], [-6.588, -5.537, 10.627], [-9.882, -5.537, 10.628], [-3.281, -2.374, 10.644], [-6.568, -2.375, 10.65], [-9.872, -2.377, 10.637], [-6.599, -8.698, 10.636], [-3.31, 0.788, 10.649], [-6.592, 0.789, 10.639], [-6.58, -3.957, 11.557], [-9.881, -3.957, 11.566], [-3.298, -0.791, 11.587], [-6.574, -0.797, 11.58], [-3.273, -3.963, 11.556], [-6.588, -7.119, 11.559], [-9.892, -7.117, 11.549], [-6.607, 2.377, 11.558], [-8.235, -5.553, 12.378], [-11.531, -5.572, 12.376], [-4.897, -2.455, 12.422], [-8.218, -2.397, 12.396], [-4.945, -5.503, 12.376], [-1.666, 0.842, 12.405], [-4.976, 0.865, 12.417], [-8.22, 0.772, 12.412], [-11.674, -6.522, 14.984], [-15.562, -3.614, 14.843], [-12.838, -3.869, 14.54], [-13.308, -8.83, 14.904], [-17.107, -5.971, 14.967], [-14.381, -6.282, 15.016], [-15.037, -11.092, 15.026], [-18.907, -8.228, 15.015], [-16.141, -8.538, 14.929], [-16.607, -13.523, 14.464], [-20.443, -10.598, 14.758], [-17.737, -10.85, 14.957], [-12.976, -5.399, 17.308], [-10.233, -5.666, 17.263], [-14.085, -2.784, 17.192], [-14.654, -7.816, 17.341], [-11.895, -8.066, 17.341], [-15.723, -5.148, 17.333], [-16.328, -10.168, 17.375], [-13.574, -10.424, 17.374], [-17.404, -7.535, 17.353], [-17.947, -12.564, 17.186], [-15.218, -12.823, 17.243], [-19.07, -9.916, 17.329], [-14.31, -4.39, 19.683], [-11.566, -4.654, 19.683], [-8.821, -4.917, 19.683], [-15.956, -6.762, 19.683], [-13.212, -7.026, 19.683], [-10.468, -7.29, 19.683], [-17.603, -9.134, 19.683], [-14.859, -9.398, 19.683], [-12.114, -9.662, 19.683], [-19.25, -11.507, 19.683], [-16.505, -11.77, 19.683], [-13.761, -12.034, 19.683], [-11.749, -6.323, 22.036], [-15.59, -3.424, 22.036], [-12.846, -3.687, 22.036], [-13.395, -8.695, 22.036], [-17.237, -5.796, 22.036], [-14.493, -6.059, 22.036], [-15.042, -11.067, 22.036], [-18.884, -8.168, 22.036], [-16.139, -8.432, 22.036], [-16.688, -13.44, 22.036], [-20.53, -10.54, 22.036], [-17.786, -10.804, 22.036]]}, "work_of_adhesion_is_capped": "The calculated work to part is larger than the metal's own work of cohesion, so the work of adhesion is the latter. The work to part is the interface's, and a margin of under about 0.1 J/m² doesn't settle which would break first.", "run_times": ["search of a film's placings with PET-MAD (112 atoms): 69 s on 16 vCPUs (AMD EPYC).", "r²SCAN+rVV10 relaxation of a slab, 5 runs (48 to 112 atoms): 47 to 376 s each on 16 vCPUs (AMD EPYC, Intel Xeon)."]}